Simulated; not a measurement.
{"series": "ZrO2 with 2n Y on cation sites, n Ge on cation sites and n anion vacancies, in a cell of 32 formula units, stress-free", "what_changes": "the number n", "about": "These values are gathered from the members' own records, and the series may have further members that aren't given here. A pair of members is compared in the methods that have both. The methods disagree on it if two put it in opposite orders, each by more than any stated margin, and it's otherwise too close to tell if one is within that margin. Signs are counted likewise. A percentage is null where the mean size is within the margin. Agreement between methods doesn't show that they're right.", "quantities": [{"quantity": "the monoclinic (P2₁/c) phase's energy over the polar phase's, in meV per formula unit", "methods_and_checks": ["DFT, from structures that the learned potential PET-MAD proposed. Each semilocal functional has its own relaxations, and any other method is a single point on those of r²SCAN+rVV10. The nearest checks against measurements follow, for r²SCAN+rVV10. The tetragonal phase's energy over the monoclinic's at 0 K, against the heats of that change in hot HfO2 and ZrO2: 28% too high on 2 values (mark 30%); the change is 98% off. This missed our marks. Whether the dopants with which one lab found a high remanent polarisation (Y, La, Sr, Ba, Nd, Sm and Er) favour polar over monoclinic HfO2, at 6.25%, more than those with a low one (Al, Ga, In, Mg, Co and Ni): 42 of 42 pairs go the right way. This met our marks. The order within either group wasn't tested. Which way HfO2's phases move with more Y, Sr, Ba, Mg or Ce, against experiment: 5 of 6 go the right way. This met our marks. The wrong one is Mg's."], "members": [{"member": "n = 0 (Zr32O64)", "r²SCAN+rVV10": -34.2, "r²SCAN": -50.4, "PBEsol": -52.7, "LDA": -39.5, "HSE06": -62.7, "RPA@r²SCAN": -39.3}, {"member": "n = 1 (Zr29Y2GeO63)", "r²SCAN+rVV10": -19.8, "r²SCAN": -36.5, "PBEsol": -38.8, "LDA": -23.3, "HSE06": -50.4}, {"member": "n = 2 (Zr26Y4Ge2O62)", "note": "Its own record lists a doubt. The cell that is listed as the polar phase is strongly distorted, and lies 25% of the way to the tetragonal phase.", "r²SCAN": -10.5, "PBEsol": -14.6, "LDA": 0.8, "HSE06": -22.0}]}, {"quantity": "the tetragonal (P4₂/nmc) phase's energy over the polar phase's, in meV per formula unit", "methods_and_checks": ["DFT, from structures that the learned potential PET-MAD proposed. Each semilocal functional has its own relaxations, and any other method is a single point on those of r²SCAN+rVV10. The nearest checks against measurements follow, for r²SCAN+rVV10. The tetragonal phase's energy over the monoclinic's at 0 K, against the heats of that change in hot HfO2 and ZrO2: 28% too high on 2 values (mark 30%); the change is 98% off. This missed our marks. Whether the dopants with which one lab found a high remanent polarisation (Y, La, Sr, Ba, Nd, Sm and Er) favour polar over monoclinic HfO2, at 6.25%, more than those with a low one (Al, Ga, In, Mg, Co and Ni): 42 of 42 pairs go the right way. This met our marks. The order within either group wasn't tested. Which way HfO2's phases move with more Y, Sr, Ba, Mg or Ce, against experiment: 5 of 6 go the right way. This met our marks. The wrong one is Mg's."], "members": [{"member": "n = 0 (Zr32O64)", "r²SCAN+rVV10": 26.8, "r²SCAN": 30.4, "PBEsol": 26.0, "LDA": 10.1, "HSE06": 31.7, "RPA@r²SCAN": 24.3}, {"member": "n = 1 (Zr29Y2GeO63)", "r²SCAN+rVV10": -27.6, "r²SCAN": -20.7, "PBEsol": -26.0, "LDA": -44.2, "HSE06": -19.2}, {"member": "n = 2 (Zr26Y4Ge2O62)", "note": "Its own record lists a doubt. The cell that is listed as the polar phase is strongly distorted, and lies 25% of the way to the tetragonal phase.", "r²SCAN": -45.5, "PBEsol": -48.7, "LDA": -66.4, "HSE06": -44.1}]}, {"quantity": "the polar phase's gap, in eV", "methods_and_checks": ["DFT, from structures that the learned potential PET-MAD proposed. Each semilocal functional has its own relaxations, and any other method is a single point on those of r²SCAN+rVV10. The gap counts a defect's level. The nearest checks against measurements follow. The HSE06 gap, against a film of Hf0.5Zr0.5O2: 6% too high on 1 value (mark 10%). This met our marks."], "members": [{"member": "n = 0 (Zr32O64)", "r²SCAN+rVV10": 4.4, "r²SCAN": 4.4, "PBEsol": 3.87, "HSE06": 5.52, "G₀W₀@r²SCAN": 5.76}, {"member": "n = 1 (Zr29Y2GeO63)", "r²SCAN+rVV10": 4.07, "r²SCAN": 4.08, "PBEsol": 3.59, "LDA": 3.63, "HSE06": 5.17}, {"member": "n = 2 (Zr26Y4Ge2O62)", "note": "Its own record lists a doubt. The cell that is listed as the polar phase is strongly distorted, and lies 25% of the way to the tetragonal phase.", "r²SCAN+rVV10": 4.2, "r²SCAN": 4.21, "PBEsol": 3.66, "LDA": 3.68, "HSE06": 5.3}]}, {"quantity": "the barrier to uniform reversal by the tetragonal structure, in meV per formula unit", "methods_and_checks": ["DFT, from structures that the learned potential PET-MAD proposed. Each semilocal functional has its own relaxations, and any other method is a single point on those of r²SCAN+rVV10. A barrier is its top over the starting state, so it leaves out the larger climb from any lower structure on the way. Barriers have no measured values. The nearest checks against measurements follow, for r²SCAN+rVV10. The steepest slope of a uniform reversal's energy against its polarisation, on the route where it's least, against the coercive fields along c of (111) HfO2 films with Ce, Y or Zr: 7.7 times as large on 5 values (mark 50%). This missed our marks. Films switch by nuclei and moving walls."], "members": [{"member": "n = 0 (Zr32O64)", "r²SCAN+rVV10": 42.2, "r²SCAN": 40.8, "PBEsol": 41.5, "LDA": 39.0, "HSE06": 41.1, "RPA@r²SCAN": 45.6}, {"member": "n = 1 (Zr29Y2GeO63)", "r²SCAN+rVV10": 31.9, "r²SCAN": 31.8, "PBEsol": 31.1, "LDA": 28.4, "HSE06": 32.1}, {"member": "n = 2 (Zr26Y4Ge2O62)", "note": "No value, as the reversed state relaxed to a structure nearer to the tetragonal phase."}], "agreement": {"margin": 2.0, "all methods": {"on_each_member's_sign": {"agree": 2, "disagree": 0}, "on_each_pair's_order": {"agree": 1, "disagree": 0}}, "r²SCAN against r²SCAN+rVV10": {"on_each_member's_sign": {"agree": 2, "disagree": 0}, "on_each_pair's_order": {"agree": 1, "disagree": 0}, "mean_difference": -0.75, "mean_absolute_difference_as_percent_of_the_mean_size": 2.0, "mean_absolute_difference_in_changes_between_members_as_percent_of_their_mean_size": 12.6}, "PBEsol against r²SCAN+rVV10": {"on_each_member's_sign": {"agree": 2, "disagree": 0}, "on_each_pair's_order": {"agree": 1, "disagree": 0}, "mean_difference": -0.75, "mean_absolute_difference_as_percent_of_the_mean_size": 2.0, "mean_absolute_difference_in_changes_between_members_as_percent_of_their_mean_size": 1.0}, "LDA against r²SCAN+rVV10": {"on_each_member's_sign": {"agree": 2, "disagree": 0}, "on_each_pair's_order": {"agree": 1, "disagree": 0}, "mean_difference": -3.35, "mean_absolute_difference_as_percent_of_the_mean_size": 9.0, "mean_absolute_difference_in_changes_between_members_as_percent_of_their_mean_size": 2.9}, "HSE06 against r²SCAN+rVV10": {"on_each_member's_sign": {"agree": 2, "disagree": 0}, "on_each_pair's_order": {"agree": 1, "disagree": 0}, "mean_difference": -0.45, "mean_absolute_difference_as_percent_of_the_mean_size": 1.8, "mean_absolute_difference_in_changes_between_members_as_percent_of_their_mean_size": 12.6}}}, {"quantity": "the barrier to uniform reversal across the cation planes, in meV per formula unit", "methods_and_checks": ["DFT, from structures that the learned potential PET-MAD proposed. Each semilocal functional has its own relaxations, and any other method is a single point on those of r²SCAN+rVV10. A barrier is its top over the starting state, so it leaves out the larger climb from any lower structure on the way. Barriers have no measured values. The nearest checks against measurements follow, for r²SCAN+rVV10. The steepest slope of a uniform reversal's energy against its polarisation, on the route where it's least, against the coercive fields along c of (111) HfO2 films with Ce, Y or Zr: 7.7 times as large on 5 values (mark 50%). This missed our marks. Films switch by nuclei and moving walls."], "members": [{"member": "n = 0 (Zr32O64)", "r²SCAN+rVV10": 129.1, "r²SCAN": 142.4, "PBEsol": 134.8, "LDA": 130.7, "HSE06": 163.8, "RPA@r²SCAN": 144.0}, {"member": "n = 1 (Zr29Y2GeO63)", "r²SCAN+rVV10": 125.1, "r²SCAN": 137.5, "PBEsol": 126.2, "LDA": 122.9, "HSE06": 157.1}, {"member": "n = 2 (Zr26Y4Ge2O62)", "note": "No value, as the reversed state relaxed to a structure nearer to the tetragonal phase."}], "agreement": {"margin": 2.0, "all methods": {"on_each_member's_sign": {"agree": 2, "disagree": 0}, "on_each_pair's_order": {"agree": 1, "disagree": 0}}, "r²SCAN against r²SCAN+rVV10": {"on_each_member's_sign": {"agree": 2, "disagree": 0}, "on_each_pair's_order": {"agree": 1, "disagree": 0}, "mean_difference": 12.9, "mean_absolute_difference_as_percent_of_the_mean_size": 10.1, "mean_absolute_difference_in_changes_between_members_as_percent_of_their_mean_size": 22.5}, "PBEsol against r²SCAN+rVV10": {"on_each_member's_sign": {"agree": 2, "disagree": 0}, "on_each_pair's_order": {"agree": 1, "disagree": 0}, "mean_difference": 3.4, "mean_absolute_difference_as_percent_of_the_mean_size": 2.7, "mean_absolute_difference_in_changes_between_members_as_percent_of_their_mean_size": 115.0}, "LDA against r²SCAN+rVV10": {"on_each_member's_sign": {"agree": 2, "disagree": 0}, "on_each_pair's_order": {"agree": 1, "disagree": 0}, "mean_difference": -0.3, "mean_absolute_difference_as_percent_of_the_mean_size": 1.5, "mean_absolute_difference_in_changes_between_members_as_percent_of_their_mean_size": 95.0}, "HSE06 against r²SCAN+rVV10": {"on_each_member's_sign": {"agree": 2, "disagree": 0}, "on_each_pair's_order": {"agree": 1, "disagree": 0}, "mean_difference": 33.4, "mean_absolute_difference_as_percent_of_the_mean_size": 26.2, "mean_absolute_difference_in_changes_between_members_as_percent_of_their_mean_size": 67.5}}}, {"quantity": "the barrier on the lowest free path found, in meV per formula unit", "methods_and_checks": ["DFT, from structures that the learned potential PET-MAD proposed. Each semilocal functional has its own relaxations, and any other method is a single point on those of r²SCAN+rVV10. A barrier is its top over the starting state, so it leaves out the larger climb from any lower structure on the way. On a free path the rows of atoms needn't reverse in step, so its barrier depends on the cell's size. The main method is r²SCAN+rVV10. The other methods have only the saddle that is highest in the main one. Barriers have no measured values. The nearest checks against measurements follow, for r²SCAN+rVV10. The steepest slope of a uniform reversal's energy against its polarisation, on the route where it's least, against the coercive fields along c of (111) HfO2 films with Ce, Y or Zr: 7.7 times as large on 5 values (mark 50%). This missed our marks. Films switch by nuclei and moving walls."], "members": [{"member": "n = 0 (Zr32O64)", "note": "Its rows are in step at its top.", "r²SCAN+rVV10": 42.2, "r²SCAN": 40.8, "PBEsol": 41.6, "LDA": 38.3, "HSE06": 40.9}, {"member": "n = 1 (Zr29Y2GeO63)", "r²SCAN+rVV10": 26.4, "r²SCAN": 24.9, "PBEsol": 26.0, "LDA": 27.4, "HSE06": 23.9}, {"member": "n = 2 (Zr26Y4Ge2O62)", "note": "No value, for a reason that its own record gives."}], "agreement": {"margin": 2.0, "all methods": {"on_each_member's_sign": {"agree": 2, "disagree": 0}, "on_each_pair's_order": {"agree": 1, "disagree": 0}}, "r²SCAN against r²SCAN+rVV10": {"on_each_member's_sign": {"agree": 2, "disagree": 0}, "on_each_pair's_order": {"agree": 1, "disagree": 0}, "mean_difference": -1.45, "mean_absolute_difference_as_percent_of_the_mean_size": 4.2, "mean_absolute_difference_in_changes_between_members_as_percent_of_their_mean_size": 0.6}, "PBEsol against r²SCAN+rVV10": {"on_each_member's_sign": {"agree": 2, "disagree": 0}, "on_each_pair's_order": {"agree": 1, "disagree": 0}, "mean_difference": -0.5, "mean_absolute_difference_as_percent_of_the_mean_size": 1.5, "mean_absolute_difference_in_changes_between_members_as_percent_of_their_mean_size": 1.3}, "LDA against r²SCAN+rVV10": {"on_each_member's_sign": {"agree": 2, "disagree": 0}, "on_each_pair's_order": {"agree": 1, "disagree": 0}, "mean_difference": -1.45, "mean_absolute_difference_as_percent_of_the_mean_size": 7.1, "mean_absolute_difference_in_changes_between_members_as_percent_of_their_mean_size": 31.0}, "HSE06 against r²SCAN+rVV10": {"on_each_member's_sign": {"agree": 2, "disagree": 0}, "on_each_pair's_order": {"agree": 1, "disagree": 0}, "mean_difference": -1.9, "mean_absolute_difference_as_percent_of_the_mean_size": 5.5, "mean_absolute_difference_in_changes_between_members_as_percent_of_their_mean_size": 7.6}}}, {"quantity": "the polarisation that reverses by the tetragonal structure, in μC/cm²", "methods_and_checks": ["DFT, from structures that the learned potential PET-MAD proposed. Each semilocal functional has its own relaxations, and any other method is a single point on those of r²SCAN+rVV10. The nearest checks against measurements follow, for r²SCAN+rVV10. The polarisation by the tetragonal route, against spontaneous ones inferred from Y-doped HfO2 films: 12% off on 3 values (mark 20%). This met our marks. That polarisation, against √3 times the remanent one of (111) HfO2 films with Ce, Y or Zr: 2.1 times as large on 5 values (mark 20%); the changes are 46% off; 2 of 2 go the right way. This missed our marks. A remanent value counts only the part of a film that is polar and switches."], "members": [{"member": "n = 0 (Zr32O64)", "r²SCAN+rVV10": 53.7, "r²SCAN": 51.7, "PBEsol": 54.5, "LDA": 56.4}, {"member": "n = 1 (Zr29Y2GeO63)", "r²SCAN+rVV10": 43.7, "r²SCAN": 42.2, "PBEsol": 45.4, "LDA": 45.7}, {"member": "n = 2 (Zr26Y4Ge2O62)", "note": "No value, as the reversed state relaxed to a structure nearer to the tetragonal phase."}], "agreement": {"margin": 0.3, "all methods": {"on_each_member's_sign": {"agree": 2, "disagree": 0}, "on_each_pair's_order": {"agree": 1, "disagree": 0}}, "r²SCAN against r²SCAN+rVV10": {"on_each_member's_sign": {"agree": 2, "disagree": 0}, "on_each_pair's_order": {"agree": 1, "disagree": 0}, "mean_difference": -1.75, "mean_absolute_difference_as_percent_of_the_mean_size": 3.6, "mean_absolute_difference_in_changes_between_members_as_percent_of_their_mean_size": 5.0}, "PBEsol against r²SCAN+rVV10": {"on_each_member's_sign": {"agree": 2, "disagree": 0}, "on_each_pair's_order": {"agree": 1, "disagree": 0}, "mean_difference": 1.25, "mean_absolute_difference_as_percent_of_the_mean_size": 2.6, "mean_absolute_difference_in_changes_between_members_as_percent_of_their_mean_size": 9.0}, "LDA against r²SCAN+rVV10": {"on_each_member's_sign": {"agree": 2, "disagree": 0}, "on_each_pair's_order": {"agree": 1, "disagree": 0}, "mean_difference": 2.35, "mean_absolute_difference_as_percent_of_the_mean_size": 4.8, "mean_absolute_difference_in_changes_between_members_as_percent_of_their_mean_size": 7.0}}}, {"quantity": "the polarisation that reverses across the cation planes, in μC/cm²", "methods_and_checks": ["DFT, from structures that the learned potential PET-MAD proposed. Each semilocal functional has its own relaxations, and any other method is a single point on those of r²SCAN+rVV10. The nearest checks against measurements follow, for r²SCAN+rVV10. The polarisation by the tetragonal route, against spontaneous ones inferred from Y-doped HfO2 films: 12% off on 3 values (mark 20%). This met our marks. That polarisation, against √3 times the remanent one of (111) HfO2 films with Ce, Y or Zr: 2.1 times as large on 5 values (mark 20%); the changes are 46% off; 2 of 2 go the right way. This missed our marks. A remanent value counts only the part of a film that is polar and switches."], "members": [{"member": "n = 0 (Zr32O64)", "r²SCAN+rVV10": 66.5, "r²SCAN": 67.8, "PBEsol": 66.2, "LDA": 66.1}, {"member": "n = 1 (Zr29Y2GeO63)", "r²SCAN+rVV10": 70.1, "r²SCAN": 71.1, "PBEsol": 69.4, "LDA": 70.1}, {"member": "n = 2 (Zr26Y4Ge2O62)", "note": "No value, as the reversed state relaxed to a structure nearer to the tetragonal phase."}], "agreement": {"margin": 0.3, "all methods": {"on_each_member's_sign": {"agree": 2, "disagree": 0}, "on_each_pair's_order": {"agree": 1, "disagree": 0}}, "r²SCAN against r²SCAN+rVV10": {"on_each_member's_sign": {"agree": 2, "disagree": 0}, "on_each_pair's_order": {"agree": 1, "disagree": 0}, "mean_difference": 1.15, "mean_absolute_difference_as_percent_of_the_mean_size": 1.7, "mean_absolute_difference_in_changes_between_members_as_percent_of_their_mean_size": 8.3}, "PBEsol against r²SCAN+rVV10": {"on_each_member's_sign": {"agree": 2, "disagree": 0}, "on_each_pair's_order": {"agree": 1, "disagree": 0}, "mean_difference": -0.5, "mean_absolute_difference_as_percent_of_the_mean_size": 0.7, "mean_absolute_difference_in_changes_between_members_as_percent_of_their_mean_size": 11.1}, "LDA against r²SCAN+rVV10": {"on_each_member's_sign": {"agree": 2, "disagree": 0}, "on_each_pair's_order": {"agree": 1, "disagree": 0}, "mean_difference": -0.2, "mean_absolute_difference_as_percent_of_the_mean_size": 0.3, "mean_absolute_difference_in_changes_between_members_as_percent_of_their_mean_size": 11.1}}}]}